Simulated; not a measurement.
{"formula": "Na2PbI4", "space_group": "Cmmm", "property": "point defect", "of": {"defect": "Pb vacancy"}, "method": {"name": "r²SCAN+rVV10 supercell at one k-point, searched from several starting structures in PBEsol, corrected for its size, and set against HSE06's band edges", "program": "VASP 6.6.1, with our DFT code for the band edges and the permittivity, and pydefect 0.10.1 for the correction", "known_error": "This sort of defect wasn't checked systematically, but donors' levels deeper than 0.1 eV were 0.4 eV from measured ones on average, and anion vacancies' 0.6 eV, and localised holes were up to 0.8 eV too deep; formation energies were 0.5 eV off for Schottky and Frenkel pairs, nearly all in halides, and a like calculation of neutral oxygen vacancies was 0.8 eV off."}, "notes": ["Charges from +2 to −2 were calculated, in a supercell of 56 atoms whose images lie 12.8 Å apart. There, at one mean-value k-point, away from Γ, VASP relaxed 25 defect structures with PBEsol, and then, with r²SCAN+rVV10, the best at each charge that the defect held. A relaxation stops, often at its first step in the second functional, once it is predicted to gain under 4 meV more in the first or 8 meV in the second, and that gain is counted. One that runs out of steps may have up to 50 meV left. The size correction (after Kumagai and Oba) uses a static permittivity of 6.7 to 13.7 by axis.", "At a charge of 0 or above, the vacancy's holes can bond the anions around it in many ways. So further starting structures brought those anions together, or moved one towards the empty site. The most promising new structures, if any, were also relaxed in r²SCAN+rVV10, and count where it finds them clearly lower. A still lower one isn't ruled out.", "The remaining notes are on the crystal's structure and ground state.", "Without spin–orbit coupling, the gap in r²SCAN+rVV10 of a halide of Tl or Pb is typically about 10% too narrow.", "With spin–orbit coupling a gap in r²SCAN+rVV10 is usually too narrow, so it needn't be nearer the real one than the gap without."], "caution": "Some of these results are doubtful; see the notes after them.", "structure": {"cell": {"a": 8.981, "b": 12.824, "c": 4.543}, "sites": [["Na", "4e", 0.25, 0.25, 0], ["Pb", "2c", 0.5, 0, 0.5], ["I", "4g", 0.2434, 0, 0], ["I", "4j", 0, 0.2481, 0.5]], "relaxed_in": "r²SCAN+rVV10", "starting_structure": "a calculated one from the Alexandria database"}, "values": {"host_band_gap_eV": 3.57, "stable_charges": null, "transition_levels": [{"charges": "+1/0", "above_valence_band_eV": null, "below_conduction_band_eV": null}, {"charges": "0/-1", "above_valence_band_eV": null, "below_conduction_band_eV": null}, {"charges": "-1/-2", "above_valence_band_eV": 1.34, "below_conduction_band_eV": 2.23, "kind": "hole localised at the defect"}], "formation_energy_with_fermi_level_at_valence_band_top_eV": {"+2": 3.26, "+1": 3.26, "0": null, "-1": 3.87, "-2": 5.21}, "formation_energy_with_fermi_level_in_mid_gap_eV": 1.64, "growth_for_these_energies": {"favours_the_defect": "most", "chemical_potentials_from_elements_at_0_K_eV": {"Pb": -0.08}, "in_equilibrium_with": ["I₂ gas at 1000 K and 1 bar", "solid PbI₂ from the Materials Project"]}, "opposite_growth": {"chemical_potentials_from_elements_at_0_K_eV": {"Pb": 0.0}, "in_equilibrium_with": ["elemental Pb"], "adds_to_formation_energy_eV": 0.08}, "unpaired_electrons": {"+1": 1, "0": 0, "-1": 1, "-2": 0}, "capture_of_a_carrier": {"charge_before": -1, "captures": "electron", "zero_phonon_line_eV": 2.23, "relaxation_energy_eV": 1.21, "mean_phonon_energy_meV": 12, "huang_rhys_factor": 102.4, "classical_barrier_to_nonradiative_capture_eV": 0.21, "emission_peak_if_radiative_eV": 1.02, "emission_width_at_300_K_eV": 0.6}}, "ground_state": {"method": "r²SCAN+rVV10", "program": "our DFT code", "energy_above_hull_meV_per_atom": 2, "magnetic_order": "none"}, "notes_on_the_results": {"notes": ["Aligned by the mean electrostatic potential, HSE06's valence-band top lies 0.26 eV below r²SCAN+rVV10's, and its conduction-band bottom 0.12 eV above r²SCAN+rVV10's, whose gap is 3.18 eV with the supercell's settings. These values leave out spin–orbit coupling, which narrows the ground state's gap by 0.64 eV. Unless it is said below, a deep level stays put while those edges move, so its depth changes by that edge's shift.", "The charges' crossing (+1/−2) lies 0.65 eV above the valence-band top. At the level (−1/−2) the hole is localised on a pair of I that were 4.62 Å apart. Its energy is taken from the orbital that it empties, in the distorted cell with that orbital filled, since r²SCAN would spread it out, and moves with the valence-band top from r²SCAN to HSE06.", "At a charge of −2, its 6 nearest I (at first 3.23 Å away) move about 0.1 Å outwards. At a charge of +1, with one unpaired electron and 93% of the atoms' spin on three I, one I atom nearby moves 2.9 Å, into the empty site, and then has 4 I at 2.93 to 3.44 Å. At a charge of −1 the defect has the localised hole. It is shared by two I, which close from 4.62 to 3.34 Å and hold 49% of its orbital each.", "At a charge of +2 it or the atoms near it can rearrange, but the best such structure that was found misses being stable by 0.00 eV where it comes nearest: one I atom nearby moves 3.0 Å, into the empty site, and then has 4 I at 2.93 to 3.00 Å.", "These energies put the crystal 2 meV per atom above its competing phases of other formulas, which is within the functional's error, so it is taken as level with them, which narrows the chemical potentials' range or fixes them.", "At a charge of −1 the defect can capture an electron from the conduction-band bottom, which frees 2.23 eV. The atoms then move, by 13.6 amu^½ Å in mass-weighted distance, and give 1.21 eV to phonons, so the emission peaks at 1.02 eV. Of that relaxation, 0.21 eV is the correction for the cell's size, mostly for the ions' polarisation beyond it. The motion and its forces are only those within the cell. By the forces that set off that motion, the phonons' mean energy is 12 meV, and so the Huang–Rhys factor is 102. That makes the band 0.28 eV wide at half its height in the cold, and 0.60 eV at 300 K. The two states' parabolas cross 0.21 eV up, which is the classical barrier to capture without light. Any error in HSE06's gap passes into these energies. Stiff modes rule the phonons' mean energy, so the Huang–Rhys factor is a lower bound. The electron is taken from its band's edge, though by this method it first traps itself in this crystal, by 0.51 eV, which would lower the zero-phonon line by as much. In our tests in GaN, this method's emission peaks were 0.15 to 0.9 eV too low.", "The closed shell at a charge of 0 came out unstable beside a stable open one, from whose structure it wasn't started. So a lower form or spin of it may have been missed, and its energy and levels aren't settled. With the Fermi level at the conduction-band bottom, Na on Pb's site and a distant vacancy of Na together cost 0.8 eV less, so there this vacancy may turn into such a pair. Whether the perfect crystal traps a hole as deeply isn't known.", "These numbers aren't settled, and are only for information. The charges that came out stable are +1, −1 and −2. With the Fermi level at the valence-band top, the formation energy came out at 3.73 eV at a charge of 0. Counted from the valence-band top, the runs put the level (+1/−1) at 0.31 eV.", "I₂ is taken as no richer than at 1000 K and 1 bar, and all else is at 0 K. With the Fermi level less than 0.96 eV below the conduction-band bottom its energy is below zero, so it would form until it had pushed the Fermi level back.", "Its structure at a charge of 0 isn't described here, and may differ by bonds that are broken or made. At a charge of +1 it has in effect become I on Pb's site beside a vacancy of I. No barrier to that change was calculated, so a plain vacancy may persist, with other levels. Only the nearest neighbours are listed, so longer bonds may be left out. In such a compound of Pb, HSE06's gap may be too wide as well as too narrow, and the levels' depths err with it. The edges' error also passes into the formation energies of charged states, and of those with a shallow or localised carrier."]}, "run_times": {"this_property": ["Our DFT code, r²SCAN single point, 2 runs (7 atoms): 7 s (32 k-points) and 9 s (144 k-points) on 4 vCPUs (Intel Xeon).", "Our DFT code, r²SCAN single point with band energies, 3 runs (7 atoms): from 6 s (105 k-points, bands at 4 k-points) to 9 s (32 k-points, bands at 64 k-points) on 4 vCPUs, summing to 22 s.", "Our DFT code, HSE06 single point with band energies (7 atoms, 36 k-points, bands at 5 k-points): 66 s on 16 vCPUs (Intel Xeon).", "Our DFT code, r²SCAN DFPT Γ-point phonons, permittivity and Born charges with their ground state (7 atoms, 32 k-points, 150-point k-mesh for the density and further k-points of its own for the field's response): 26 s on 16 vCPUs (Intel Xeon).", "pydefect, finite-size charge corrections, 28 runs: 1 to 4 s each on 4 vCPUs, summing to 70 s.", "Its runs, timed or not, include those on the perfect crystal, and any on an element, but not those behind its hull of competing phases."]}}